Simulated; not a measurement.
{"formula": "YAuS2", "space_group": "R-3m", "property": "band gap", "method": {"name": "HSE06, without phonons or spin–orbit coupling, but for the values that name the coupling", "program": "dft", "known_error": "In our tests on 150 semiconductors to which it gave 1 to 4 eV, HSE06 missed the measured gap by 0.3 eV on average, and was up to about 1 eV too narrow in ionic ones."}, "notes": ["HSE06's band edges were sought on its k-mesh, at points where the ground state's bands lie at or near their edges, and where its own levels pointed to a narrower gap. So a place that symmetry doesn't fix is usually taken from those bands, and is only rough.", "The change that spin–orbit coupling makes to the gap is from HSE06 made self-consistent with it.", "In our tests on 16 gaps under 4 eV, HSE06 with the coupling was 0.2 eV narrower than measured on average, and it can be 1 eV narrower in an ionic crystal.", "Coordinates of k are in the reciprocal axes of the conventional cell."], "caution": "The crystal's structure or ground state is in some doubt; see the notes after the results.", "structure": {"cell": {"a": 4.06, "c": 22.081}, "sites": [["Y", "3a", 0, 0, 0], ["Au", "3b", 0, 0, 0.5], ["S", "6c", 0, 0, 0.3968]], "relaxed_in": "r²SCAN+rVV10", "starting_structure": "a calculated one from the Alexandria database"}, "values": {"band_gap_eV": 2.75, "gap_type": "indirect", "valence_top_at": "zone-boundary point k = (0, 0, 1.5)", "conduction_bottom_at": "near k = (0.4, 0, 1.4)", "least_direct_gap_eV": 3.51, "least_direct_gap_at": "near k = (0.35, 0, 1.29)", "band_gap_with_spin_orbit_eV": 2.59, "least_direct_gap_with_spin_orbit_eV": 3.42}, "ground_state": {"method": "r²SCAN+rVV10", "program": "dft", "energy_above_hull_meV_per_atom": 78, "band_gap_eV": 2.05, "band_gap_with_spin_orbit_eV": 1.87, "magnetic_order": "none"}, "notes_on_the_results": {"notes": ["The remaining notes are on the crystal's structure and ground state.", "Another structure of this formula, one built by analogy with a form of YCuS₂, in space group Pnma, lies 37 meV per atom below the crystal."]}, "run_times": {"this_property": ["HSE06 single point with band energies, 2 runs (4 atoms): 7 s (32 k-points, bands at 2 k-points) and 12 s (100 k-points, bands at 4 k-points) on 16 vCPUs (AMD EPYC).", "HSE06+SOC single point with band energies (4 atoms, 32 k-points, bands at 2 k-points): 23 s on 16 vCPUs (AMD EPYC).", "Together these used 11 vCPU-minutes."]}}